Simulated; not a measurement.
{"formula": "YCu3Pd4O12", "space_group": "Im-3", "property": "magnetic ordering temperature, exchange couplings and magnons", "method": {"name": "r²SCAN linear response, with a classical Monte Carlo", "program": "The DFT code and UppASD 6.0.2"}, "notes": ["These values belong to the calculated collinear order, which may well not be the real one, and another order would have others.", "The spins are turned slightly, with all the electrons free to relax, and the energy is mapped on E = −Σ J e·e over pairs of unit vectors, so a positive J favours parallel spins.", "The response leaves out the U with which the crystal was relaxed.", "The model leaves out anisotropy, which can hold a collinear order against a small gain.", "The Curie–Weiss temperature is much rougher than an ordering temperature, and can have the wrong sign where couplings compete.", "A coupling's neighbours are the number of such pairs that an atom of its first site has, on average.", "The remaining notes are on the crystal's structure and ground state.", "r²SCAN+U can choose the wrong magnetic order, or give one to a crystal that really has none."], "caution": "Some of these results are doubtful; see the notes after them.", "structure": {"cell": {"a": 7.491}, "sites": [["Y", "2a", 0, 0, 0], ["Cu", "6b", 0, 0.5, 0.5], ["Pd", "8c", 0.25, 0.25, 0.25], ["O", "24g", 0, 0.1656, 0.2996]], "relaxed_in": "r²SCAN+U (U = 3 eV on Cu)", "starting_structure": "a calculated one from the Alexandria database"}, "values": {"curie_temperature_K": null, "mean_field_temperature_K": null, "curie_weiss_temperature_K": -20, "model_keeps_the_order": false, "magnon_bandwidth_meV": null, "mean_spins_with_what_they_induce_μB": {"Cu": 1.07}, "chief_couplings": [{"pair": "Cu–Cu", "distance_Å": 3.75, "neighbours": 4, "J_meV": 0.89}, {"pair": "Cu–Cu", "distance_Å": 5.3, "neighbours": 8, "J_meV": 0.36}, {"pair": "Cu–Cu", "distance_Å": 6.49, "neighbours": 8, "J_meV": 0.23}, {"pair": "Cu–Cu", "distance_Å": 7.49, "neighbours": 2, "J_meV": -5.26}, {"pair": "Cu–Cu", "distance_Å": 7.49, "neighbours": 4, "J_meV": -0.13}, {"pair": "Cu–Cu", "distance_Å": 8.38, "neighbours": 8, "J_meV": -0.27}, {"pair": "Cu–Cu", "distance_Å": 8.38, "neighbours": 8, "J_meV": -0.02}, {"pair": "Cu–Cu", "distance_Å": 12.42, "neighbours": 24, "J_meV": {"from": -0.03, "to": 0.01}}]}, "ground_state": {"method": "r²SCAN+U", "program": "dft", "energy_above_hull_meV_per_atom": 51, "magnetic_order": "ferromagnetic", "kind_of_order_is_decided_in_this_method": false}, "notes_on_the_results": {"notes": ["An oxide or a halide without a gap is often a false metal, whose couplings can be far from the real crystal's.", "In this calculation it is a metal. The moment on Pd (0.12 μB) counts as induced, and not as a spin. Induced moments are by Hirshfeld's partitioning.", "All of one atom's couplings add up to: Cu −5.07 meV. The model fades them out between 12 and 24 Å, and each sum is of the faded ones, though the chief couplings are given whole.", "Cooled in UppASD, the model ends in a spiral with a period of about 9.5 Å, 8.4 meV per spin below this order. In that state the Cu–Cu pairs at 3.75 Å that are parallel in this order have a mean cosine of +0.14, and the Cu–Cu pairs at 7.49 Å that are parallel in this order have a mean cosine of −0.96.", "In a classical Monte Carlo (UppASD) the cooled state orders at 11 K, against 45 K in mean field. Since that state isn't the collinear order that was calculated, neither of its temperatures is given as a value. Couplings from small turns may not hold so far from the calculated order, so they suggest only that turning some spins would lower it. Many other orders have almost the same energy, and the order in which the simulated sample began may only be frozen in, so the Monte Carlo's figure is an upper bound.", "The response is on a k-mesh of 512 points, with a smearing of 0.1 eV.", "A metal's distant couplings converge slowly. In our test on 142 metals of up to 16 atoms, by the force theorem, a k-mesh 1.5 times as fine, with the couplings faded out by 36 Å, changed the mean-field temperature by a median 1%. It changed those stiffnesses and magnon speeds that we would give as values by a median 3%, and one in ten by over 14%, and it reversed the order's stability against small turns in 9 of the metals.", "The remaining notes are on the crystal's structure and ground state.", "The magnetic order is undecided, since the lowest states are too close to rank with confidence.", "The crystal comes out as a metal with its U, which suits insulators: a U favours moments, and an order of charges or orbitals that would open a gap can be missed."]}, "run_times": {"this_property": ["r²SCAN single point (20 atoms, 5×5×5 k-mesh, spin-polarised, light settings): 39 s on 4 vCPUs (Intel Xeon).", "r²SCAN single point with exchange couplings (20 atoms, 8×8×8 k-mesh, spin-polarised): 5.8 min on 8 vCPUs (Intel Xeon).", "UppASD, classical Heisenberg Monte Carlo temperature scan with the model's ground state (3 spins and 1,281 couplings per cell, supercells of some thousands of spins): 7.3 min on 2 vCPUs (Intel Xeon).", "Together these used 63 vCPU-minutes."]}}